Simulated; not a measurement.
{"formula": "Sc3PdN", "space_group": "Cmcm", "property": "plasma frequency and Fermi velocity", "method": {"name": "r²SCAN", "program": "The DFT code and BoltzTraP2 26.3.1", "known_error": "In our tests on 28 metals, its plasma frequencies missed the measured ones by 13% in the median and were mostly too high, most of all in the magnets Fe and FeSn, at 1.7 and 2.6 times the measured."}, "notes": ["BoltzTraP2 interpolated the bands from 4060 irreducible k-points. The sums over the Fermi surface are at 300 K, without spin–orbit coupling. The plasma frequency is Drude's, unscreened. All electrons are taken to have one mean free path λ, which isn't calculated. Correlations that make electrons heavier are left out.", "These are the figures of the magnetic order that is given, and can change much with that order."], "caution": "The crystal's structure or ground state is in some doubt; see the notes after the results.", "structure": {"cell": {"a": 3.294, "b": 11.788, "c": 8.573}, "sites": [["Sc", "4c", 0, 0.0514, 0.25], ["Sc", "8f", 0, 0.3748, 0.0551], ["Pd", "4c", 0, 0.7451, 0.25], ["N", "4a", 0, 0, 0]], "relaxed_in": "r²SCAN", "starting_structure": "a calculated one from the Open Quantum Materials Database"}, "values": {"plasma_frequency_eV": 2.7, "rms_fermi_velocity_1e5_m_per_s": 2.81, "resistivity_times_mean_free_path_1e-16_ohm_m2": 20.3, "lowest_plasma_frequency_eV": 1.74, "highest_plasma_frequency_eV": 3.56, "resistivity_times_mean_free_path_along_best_axis_1e-16_ohm_m2": 12.7, "resistivity_times_mean_free_path_along_worst_axis_1e-16_ohm_m2": 44.1, "spin_polarisation_of_current_percent": 22}, "ground_state": {"method": "r²SCAN", "program": "dft", "energy_above_hull_meV_per_atom": 80, "magnetic_order": "ferromagnetic", "kind_of_order_is_decided_in_this_method": false}, "notes_on_the_results": {"notes": ["The plasma frequency is 3.56 eV along c, 2.48 along a and 1.74 along b, with a root mean square of 2.70.", "The resistivity times λ is 12.7 × 10⁻¹⁶ Ω m² along c, 21.5 along a and 44.1 along b, with a harmonic mean of 20.3.", "The mean plasma frequency is 2.11 eV for the majority spin and 1.68 eV for the minority spin, which add in squares. In these sums the two spins have 0.37 and 0.22 states per eV and atom, with root-mean-square velocities of 2.77 and 2.89 × 10⁵ m/s. With one relaxation time, the current's spin polarisation is 22%, in favour of the majority spin.", "The remaining notes are on the crystal's structure and ground state.", "The magnetic order is undecided, since the lowest states are too close to rank with confidence. DFT often gives a metal weak moments that the real one lacks, so this one's may not be real."]}, "run_times": {"this_property": ["r²SCAN single point with band energies, 28 runs (10 atoms, 600 k-points, spin-polarised): from 27 s (bands at 551 k-points) to 66 s (bands at 676 k-points) on 16 vCPUs (AMD EPYC), summing to 22 min.", "BoltzTraP2, band interpolation and Boltzmann transport, 4 runs (10 atoms): from 5 s (15 bands, 88 irreducible k-points) to 18 s (16 bands, 1,512 irreducible k-points) on 4 vCPUs (Intel Xeon), summing to 37 s.", "BoltzTraP2, band interpolation and Boltzmann transport (10 atoms, 16 bands, 4,060 irreducible k-points): 53 s on 32 vCPUs (AMD EPYC).", "Together these used 6.3 vCPU-hours."]}}